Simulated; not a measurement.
{"formula": "LaTiAs2", "space_group": "R-3m", "property": "relaxed structure and formation energy", "method": {"name": "r²SCAN", "program": "dft", "known_error": "On compounds other than oxides and halides in our tests, it missed measured formation enthalpies by 0.06 eV per atom and volumes by 1.6% on average. Its competing phases and elements may have used any of our builds. Put on one zero, their energies agreed within 0.13 meV per atom in nine of ten, but about one magnetic run in fifty ended in another state."}, "notes": ["A learned potential took the relaxation's first steps, and DFT finished it. No distortion of lower symmetry was looked for, except any that an order of spins or orbitals brings, so the crystal may be unstable against one.", "The hull is built from a list of measured and predicted phases of these elements, in the same method. Most of those were relaxed by a learned potential and then loosely by DFT, which in a few left the potential's cell as it was.", "In our tests the cohesive energies of 22 transition metals missed by 0.4 eV per atom on average, and a compound carries its elements' errors in proportion.", "The states at the Fermi level are averaged over about 0.1 eV.", "Our list of phases has no other structure of this formula, so none was compared."], "caution": "Some of these results are doubtful; see the notes after them.", "structure": {"cell": {"a": 3.991, "c": 19.745}, "sites": [["La", "3a", 0, 0, 0], ["Ti", "3b", 0, 0, 0.5], ["As", "6c", 0, 0, 0.2353]], "relaxed_in": "r²SCAN", "before_relaxation": {"source": "a calculated one from the Alexandria database", "space_group": "R-3m", "cell": {"a": 3.989, "c": 19.755}, "sites": [["La", "3a", 0, 0, 0], ["Ti", "3b", 0, 0, 0.5], ["As", "6c", 0, 0, 0.2353]]}}, "values": {"formation_energy_eV_per_atom": -1.323, "energy_above_hull_meV_per_atom": 125, "cohesive_energy_eV_per_atom": 4.91, "band_gap_eV": 0.0, "states_at_fermi_level_per_eV_per_atom": 0.46, "unenhanced_sommerfeld_coefficient_mJ_per_K2_per_mol_of_atoms": 1.09, "density_g_per_cm3": 6.16, "volume_Å3_per_atom": 22.7, "magnetic_order": "antiferromagnetic", "kind_of_order_is_decided_in_this_method": false, "net_moment_μB_per_formula_unit": 0.0, "dimensions_of_bonding": 3, "is_polar": false, "nearest_neighbours_Å": {"Ti–As": 2.67, "La–As": 3.01}, "neighbours": {"La": "6 As at 3.01 Å and 6 La at 3.99 Å [LaAs₆ octahedron, angles 83 to 97°]", "Ti": "6 As at 2.67 Å [TiAs₆ octahedron, angles 83 to 97°]", "As": "3 Ti at 2.67 Å and 3 La at 3.01 Å"}, "shortest_distances_of_other_pairs_Å": {"Ti–Ti": 3.99}, "lowest_mixture_of_other_formulas": [{"formula": "LaAs", "space_group": "Fm-3m", "share_of_atoms": 0.5, "formation_energy_eV_per_atom": -1.838, "structure_is_from": "the Materials Project"}, {"formula": "TiAs", "space_group": "P6_3/mmc", "share_of_atoms": 0.5, "formation_energy_eV_per_atom": -1.06, "structure_is_from": "the Materials Project"}], "energy_above_that_mixture_meV_per_atom": 125}, "notes_on_the_results": {"notes": ["Through its 6 As, La shares edges with 6 La and 6 Ti, and corners with 6 Ti. Through its 6 As, Ti shares edges with 6 La and 6 Ti, and corners with 6 La.", "The formation energy is relative to double hcp La, ω-Ti (lower in r²SCAN than its usual form) and black As (not its usual form).", "The magnetic order is undecided, since the lowest states are too close to rank with confidence. DFT often gives a metal weak moments that the real one lacks, so this one's may not be real."]}, "run_times": {"relaxation_and_ground_state": ["The learned potential PET-MAD, first guess at the structure, which DFT may not use (4 atoms): 13 s on 4 vCPUs (Intel Xeon).", "r²SCAN single point, 6 runs: from 6 s (4 atoms, 392 k-points, light settings) to 31 s (8 atoms, 196 k-points, spin-polarised, light settings) on 4 vCPUs, summing to 91 s.", "r²SCAN single point (8 atoms, 1,352 k-points, spin-polarised): 19 s on 16 vCPUs (AMD EPYC).", "r²SCAN relaxation (4 atoms, 500 k-points, spin-polarised, 4 steps): 16 s on 4 vCPUs (AMD EPYC).", "r²SCAN relaxation, 2 runs (spin-polarised, 4 steps): 17 s (4 atoms, 2,704 k-points) and 29 s (8 atoms, 1,352 k-points) on 16 vCPUs (AMD EPYC).", "r²SCAN single point with band energies (8 atoms, 1,352 k-points, bands at 140 k-points, spin-polarised): 20 s on 16 vCPUs (AMD EPYC).", "Together these used 31 vCPU-minutes."]}}